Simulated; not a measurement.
{"formula": "Ca3SnSi2O9", "space_group": "P2_1/c", "property": "Mössbauer parameters", "of": {"nucleus": "119Sn"}, "method": {"name": "r²SCAN", "program": "dft", "known_error": "In our tests its isomer shifts missed 27 measured ones by 0.12 mm/s on average, and its splittings were typically a quarter off, and too large for tin(II)."}, "notes": ["The parameters are for atoms at rest. Velocities are for the γ ray of 23.87 keV. The splitting has the sign of eQVzz, for the excited level's tabulated quadrupole moment Q of −132 mb (Stone, IAEA, INDC(NDS)-0833, 2021).", "The isomer shift is against CaSnO₃ or SnO₂, from the density at the nucleus by a straight line that is fitted to the measured shifts of 27 sites. How well it ranks similar crystals hasn't been tested.", "Spin–orbit coupling is left out, which can move the gradients at and beside Sn. In our tests it moved some heavy elements' by next to nothing, and Bi's in Bi₂Se₃ by over half.", "Where the asymmetry is near 1, the signs and Vzz's axis say little.", "The remaining notes are on the crystal's structure and ground state.", "The gap in r²SCAN is typically 20 to 30% too narrow, by our tests."], "values": {"sites": {"Sn": {"isomer_shift_mm_per_s": 0.11, "quadrupole_splitting_mm_per_s": -0.86, "Vzz_1e21_V_per_m2": 9.22, "asymmetry": 0.88, "Vzz_axis": "at 86° to its shortest bond (to O)"}}}, "structure": {"cell": {"a": 7.339, "b": 10.062, "c": 10.42, "beta": 91.22}, "sites": [["Ca", "4e", 0.1187, 0.1645, 0.0831], ["Ca", "4e", 0.3636, 0.08, 0.3899], ["Ca", "4e", 0.3722, 0.6944, 0.4035], ["Sn", "4e", 0.1193, 0.5591, 0.1174], ["Si", "4e", 0.1678, 0.6247, 0.685], ["Si", "4e", 0.4004, 0.137, 0.8043], ["O", "4e", 0.0846, 0.0025, 0.2596], ["O", "4e", 0.0899, 0.1168, 0.5093], ["O", "4e", 0.103, 0.7312, 0.2379], ["O", "4e", 0.1458, 0.6058, 0.5333], ["O", "4e", 0.3025, 0.5006, 0.2618], ["O", "4e", 0.3393, 0.6097, 0.0173], ["O", "4e", 0.3539, 0.2322, 0.2199], ["O", "4e", 0.3803, 0.169, 0.9542], ["O", "4e", 0.3836, 0.6078, 0.7316]], "relaxed_in": "r²SCAN", "starting_structure": "a calculated one from the Materials Project"}, "ground_state": {"method": "r²SCAN", "program": "dft", "energy_above_hull_meV_per_atom": 0, "magnetic_order": "none"}, "notes_on_the_results": {"notes": ["By Löwdin's projections, Sn's valence shell holds 0.81 s and 1.45 p electrons, of which the p orbital along the axis of Vzz holds 0.47 electrons, and the two across it 0.49 each on average. These counts move charge from anions to cations, so they compare only between sites with like neighbours, and to about 0.03 electron. In our tests an imbalance of under 0.2 electron followed the gradient poorly. In a few test crystals an s electron was worth about +3.6 mm/s of shift, and a p electron −0.4."]}, "run_times": {"this_property": ["r²SCAN single point with electric field gradients (60 atoms, 54 k-points): 25 s on 16 vCPUs (AMD EPYC).", "r²SCAN single point (60 atoms, 54 k-points): 61 s on 16 vCPUs (AMD EPYC).", "Together these used 23 vCPU-minutes."]}}